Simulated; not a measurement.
{"formula": "CsNaBi", "space_group": "P-1", "property": "refractive index and optical absorption", "method": {"name": "r²SCAN with spin–orbit coupling, by independent particles, with the shift that would give HSE06's gap without the coupling, and without excitons, local fields or phonons", "program": "dft", "known_error": "In our tests it missed 15 measured gaps of compounds of Tl, Pb or Bi by 0.4 eV on average, mostly too low, and eight refractive indices were 4% too high."}, "notes": ["Each transition is smeared by 0.1 eV, which limits how well an onset is placed.", "The remaining notes are on the crystal's structure and ground state.", "The ground state's two gaps alone don't show whether spin–orbit coupling has inverted the bands.", "Without spin–orbit coupling, the gap in r²SCAN+rVV10 of a compound of Pb, Bi or Po can be far wider than the real one, as it is in PbTe and Bi₂Te₃.", "With spin–orbit coupling a gap in r²SCAN+rVV10 is usually too narrow, unless the bands are inverted, so it needn't be nearer the real one than the gap without."], "values": {"refractive_index_at_long_wavelengths": 3.17, "electronic_permittivity": 10.1, "refractive_index_at_589_nm": 2.58, "refractive_index_at_589_nm_by_polarisation": {"at 48° from a": 2.13, "at 18° from b": 2.88, "at 30° from c": 2.9}, "birefringence_at_long_wavelengths": 0.399, "birefringence_at_589_nm": 0.763, "abbe_number": null, "onset_of_direct_absorption_at_1_per_μm_eV": 0.51, "onset_above_band_gap_eV": 0.2, "onset_of_direct_absorption_at_10_per_μm_eV": 1.06, "direct_absorption_at_589_nm_per_μm": 23, "efficiency_of_an_ideal_solar_cell_0.5_μm_thick_by_direct_absorption_percent": 5.2}, "structure": {"cell": {"a": 5.792, "b": 5.756, "c": 8.091, "alpha": 87.15, "beta": 77.34, "gamma": 74.35}, "sites": [["Cs", "2i", 0.212, 0.2588, 0.14], ["Na", "2i", 0.2262, 0.6848, 0.4755], ["Bi", "2i", 0.2956, 0.1446, 0.6505]], "relaxed_in": "r²SCAN+rVV10", "starting_structure": "a calculated one from the Alexandria database"}, "ground_state": {"method": "r²SCAN+rVV10", "program": "dft", "energy_above_hull_meV_per_atom": 50, "magnetic_order": "none"}, "notes_on_the_results": {"notes": ["Every transition is moved up by 0.14 eV, which without the coupling would make the least direct gap 0.75 eV, as in HSE06. The coupling narrows r²SCAN's least direct gap by 0.28 eV, to 0.33 eV, which the shift makes 0.48 eV. It narrows r²SCAN's band gap by 0.17 eV, and the same change turns the 0.48 eV in HSE06 into 0.31 eV.", "Some polarisation reaches 1 per μm at 0.49 eV, and at 0.78 eV all of them do, a spread of 0.29 eV. The first polarisation lies at 30° from b and the last at 43° from c, 87° apart.", "Up to 7 eV, the mean ε₂, smoothed by 0.1 eV, has peaks of 6.1 at 1.1 eV, 6.2 at 1.9 eV and 11 at 3.7 eV.", "Light of 589 nm lies above the direct gap, so the index there is the real part of a complex one, which we haven't tested and which can change fast with the wavelength. The mean index doesn't rise from 656 nm to 486, where it is 2.93 and 2.93, so it has no Abbe number.", "Sunlight (AM1.5G) offers 68.9 mA/cm² above the band gap of 0.31 eV, of which a film 500 nm thick on a mirror, with no reflection at its front, absorbs 65.5 by direct transitions. With only the radiative loss of a perfect absorber with that gap, a film's efficiency would be 5.2%.", "Without the coupling, by the same functional and shift, absorption would reach 1 per μm at 0.80 eV, which is 0.32 eV above its band gap of 0.48 eV; the spread between polarisations would be 0.28 eV; at 589 nm the absorption would be 6.2 per μm and the index 3.01; a film's efficiency would be 11.0%."]}, "run_times": {"this_property": ["r²SCAN single point, 2 runs (6 atoms): 10 s (40 k-points) and 29 s (168 k-points) on 4 vCPUs (Intel Xeon).", "r²SCAN single point with band energies (6 atoms, 96 k-points, bands at 275 k-points): 14 s on 16 vCPUs (Intel Xeon).", "r²SCAN single point with band energies, 2 runs (6 atoms, 96 k-points): 27 s (bands at 31 k-points) and 28 s (bands at 45 k-points) on 4 vCPUs (Intel Xeon).", "HSE06 single point with band energies, 3 runs (6 atoms, 75 k-points): from 33 s (bands at 9 k-points) to 35 s (bands at 14 k-points) on 16 vCPUs (Intel Xeon), summing to 1.7 min.", "r²SCAN+SOC single point with band energies (6 atoms, 75 k-points, with a search for the band edges over many further k-points): 44 s on 16 vCPUs (Intel Xeon).", "r²SCAN+SOC ground state and band symmetries (6 atoms, 144 k-points): 73 s on 16 vCPUs (Intel Xeon).", "r²SCAN+SOC single point with independent-particle optics (6 atoms, 120 k-points, 960-point k-mesh for the optics, 152 bands): 8.4 min on 16 vCPUs (Intel Xeon).", "r²SCAN single point with independent-particle optics (6 atoms, 120 k-points, 960-point k-mesh for the optics, 76 bands): 67 s on 16 vCPUs (Intel Xeon).", "r²SCAN single point with independent-particle optics (6 atoms, 140 k-points, 76 bands, k·p interpolation between the k-points): 1.7 min on 4 vCPUs (Intel Xeon).", "Together these used 3.8 vCPU-hours."]}}